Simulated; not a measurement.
{"formula": "C9H10BrNO", "space_group": "Cc", "property": "refractive index and optical absorption", "method": {"name": "r²SCAN+rVV10 by independent particles, moved to HSE06's gap, without excitons, local fields, phonons or spin–orbit coupling", "program": "dft", "known_error": "In our tests on three crystals of molecules or rare-gas atoms the refractive index was 6 to 9% too high, partly because their relaxed cells are denser than the measured ones."}, "notes": ["Local fields, which are strong in a molecule or a molecular ion, would lower the index most along its bonds, and can halve the birefringence, though they hardly changed a carbonate's.", "The onsets rest on HSE06's gap, which is too narrow in such crystals, and leave out excitons, which lower a real edge and so take back much of that error, or reverse it. In our two tests, that gap lay 0.3 and 0.4 eV above the measured edge of absorption.", "The remaining notes are on the crystal's structure and ground state.", "In a crystal of molecules, the gap in r²SCAN+rVV10 was typically 35 to 45% narrower than by G₀W₀ in our tests."], "values": {"refractive_index_at_long_wavelengths": 1.78, "electronic_permittivity": 3.16, "refractive_index_at_589_nm": 1.83, "refractive_index_at_589_nm_by_polarisation": {"perpendicular to the ab plane": 1.59, "along b": 1.76, "along a": 2.11}, "birefringence_at_long_wavelengths": 0.437, "birefringence_at_589_nm": 0.518, "abbe_number": 18, "onset_of_direct_absorption_at_1_per_μm_eV": 4.11, "onset_above_band_gap_eV": 0.01, "onset_of_direct_absorption_at_10_per_μm_eV": 4.19, "direct_absorption_at_589_nm_per_μm": 0, "efficiency_of_an_ideal_solar_cell_0.5_μm_thick_by_direct_absorption_percent": 0.0}, "structure": {"cell": {"a": 22.227, "b": 5.827, "c": 7.222, "beta": 107.22}, "sites": [["C", "4a", 0, 0.036, 0], ["C", "4a", 0.022, 0.4537, 0.8454], ["C", "4a", 0.06, 0.0843, 0.9886], ["C", "4a", 0.0701, 0.2933, 0.9108], ["C", "4a", 0.27, 0.1619, 0.5915], ["C", "4a", 0.2836, 0.314, 0.4371], ["C", "4a", 0.3892, 0.3684, 0.4557], ["C", "4a", 0.4507, 0.3068, 0.4355], ["C", "4a", 0.4624, 0.0971, 0.3573], ["H", "4a", 0.0313, 0.3849, 0.2845], ["H", "4a", 0.098, 0.0386, 0.5382], ["H", "4a", 0.2229, 0.2056, 0.6012], ["H", "4a", 0.2447, 0.2959, 0.3028], ["H", "4a", 0.2693, -0.0183, 0.5471], ["H", "4a", 0.2867, 0.4941, 0.4831], ["H", "4a", 0.3301, 0.043, 0.8249], ["H", "4a", 0.3863, 0.4639, 0.021], ["H", "4a", 0.4245, 0.0264, 0.8058], ["H", "4a", 0.4911, 0.3734, 0.0601], ["O", "4a", 0.3161, 0.1974, 0.7713], ["N", "4a", 0.3411, 0.2393, 0.4004], ["Br", "4a", 0.1508, 0.3596, 0.8853]], "relaxed_in": "r²SCAN+rVV10", "starting_structure": "a measured one from the Crystallography Open Database"}, "ground_state": {"method": "r²SCAN+rVV10", "program": "dft", "energy_above_hull_meV_per_atom": 261, "magnetic_order": "none"}, "notes_on_the_results": {"notes": ["Every transition is moved up by 0.92 eV, which makes the least direct gap 4.11 eV, as in HSE06. That is also its band gap, to within 0.02 eV.", "The transition across r²SCAN+rVV10's least direct gap, at Γ, is weak: its Kane energy 2|p|²/m is 0.56 eV, as a mean over polarisations. That is summed over the 2 transitions within about 0.03 eV of the lowest. The first transition at that point whose mean Kane energy is 1 eV or more lies 0.50 eV higher. But absorption is strong just above that gap, so the transition across the least direct gap doesn't describe the edge.", "Some polarisation reaches 1 per μm at 4.11 eV, and at 4.48 eV all of them do, a spread of 0.37 eV. The first polarisation lies at 8° from a and the last nearly perpendicular to the ab plane, 86° apart.", "Up to 11 eV, the mean ε₂, smoothed by 0.1 eV, has 6 peaks, of which the lowest in energy and the most prominent are 4.7 at 4.6 eV, 2.2 at 5.5 eV, 2.4 at 6.3 eV and 2.9 at 9.7 eV.", "The remaining notes are on the crystal's structure and ground state.", "Its volume ends 5% smaller than in the measured structure from which it began. The calculation leaves out thermal and zero-point expansion."]}, "run_times": {"this_property": ["HSE06 single point with band energies (44 atoms, 15 k-points, bands at 6 k-points): 29 s on 16 vCPUs (AMD EPYC).", "r²SCAN+rVV10 single point with independent-particle optics (44 atoms, 36 k-points, 18-point k-mesh for the optics, 172 bands, k·p interpolation between the k-points): 20 s on 16 vCPUs (AMD EPYC).", "r²SCAN+rVV10 single point with independent-particle optics (44 atoms, 36 k-points, 1 k-point for the optics, 62 empty bands): 28 s on 16 vCPUs (AMD EPYC).", "Together these used 21 vCPU-minutes."]}}